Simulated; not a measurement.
{"title": "On ZnF₂(110) with one added ZnF₂ unit, one Zn atom takes 1 HCOO in exchange for the surface's halide", "sort": "ligand exchange", "process": "A model of a step in thermal atomic layer etching. Materials and reagents are varied systematically, so this pair needn't be a known or workable etch.", "surface": "ZnF₂(110) with one added ZnF₂ unit. The reacting atom is the added Zn. It starts with 5 F as neighbours, of which no F is terminal.", "notation": "Each energy is that of its equation's right side less the left, so it's negative where energy is released. What isn't in square brackets is a gas.", "series": [{"series": "On fluorides and fluorinated surfaces, a metal atom takes 1 HCOO in exchange for the surface's halide", "what_changes": "the surface", "here": "ZnF₂(110) with one added ZnF₂ unit"}, {"series": "On ZnF₂(110) with one added ZnF₂ unit, one Zn atom takes 1 of an anionic ligand in exchange for the surface's halide", "what_changes": "the ligand", "here": "HCOO"}, {"series": "On ZnF₂(110) with one added ZnF₂ unit, one Zn atom takes one HCOO after another", "what_changes": "their number", "here": 1}], "method": {"slab": "The slab was cut from the crystal, at r²SCAN+rVV10's lattice, as a stoichiometric and nonpolar one whose ending the learned potential PET-MAD chose. Both its sides were relaxed in r²SCAN+rVV10 before its lowest atoms were held. One formula unit was then put on top, in the lowest place that the potential found, as a model of a rough surface. For this record DFT relaxed all but the 40 held atoms of the slab's 147 (Zn₄₉F₉₈), in a periodic cell of 13.24 by 14.13 Å at 62° (1.65 nm²) that is 30 Å high.", "dft": "Plane-wave PAW DFT in our DFT code, with a cutoff of 570 eV (around which the plane waves fade out), the Γ point alone, Gaussian smearing of 0.02 eV and a dipole correction. Each gas is one molecule in a box, at the same cutoff. Structures were converged on r²SCAN+rVV10's own forces, to 0.03 eV/Å unless a doubt says otherwise, by our optimiser, in which a learned potential only chooses the next point. Each energy is then a single point with a search for lower electronic states, magnetic ones included. The values in HSE06-D3(BJ), rev-vdW-DF2, RPBE and ωB97M-V are such single points on r²SCAN+rVV10's structures, and not those methods' own minima or saddles. RPBE has no dispersion term, so can put a state that dispersion binds, as it does a large adsorbed molecule, far too high.", "search": "Each changed surface was searched with the potential PET-MAD-S 1.6, learned from r²SCAN without spin, with D3(BJ) added, in 144 to 480 relaxations from random starts, short hot dynamics, ligands placed anew and hops of anions. Only forms in which every ligand is whole and bonded to the reacting atom, and no other metal atom has moved by over 1.6 Å, were counted. Those counts include a deeper search, from new starts and with more moves of anions, for the surface without its Zn atom and 2 F. The vacancy was also searched without the limit on moves, which gained 0.1 eV at most. Molecules' shapes and spins were searched with the learned potential OrbMol-v2. DFT relaxed the lowest one or few of each, and its own lowest is given. A lower form may exist.", "crystal": "The bulk crystal is ZnF₂ in the space group P4_2/mnm, relaxed in r²SCAN+rVV10, with a 5×5×7 mesh of k-points."}, "known_errors": ["This sort missed our check against the temperatures at which chlorosilanes and TiCl₄ begin to etch fluoride powders, which tests only an order. Over 17 cases, the energy of an atom's whole removal from one flat face in r²SCAN+rVV10 put 28 of 38 like pairs (74%) in the measured order, where the mark was 75% and chance gives 50%. Those cases rest on seven slabs, and no other ligand or sort of surface was tested.", "A search with twice the effort and another seed led DFT to a form of one of the changed surfaces over 0.1 eV lower in 11 of 46 repeated cases (by up to 1.33 eV). Those repeats were made without any deeper search. On halides, slabs with 1.5 to 2.1 times the atoms changed 12 cases' energies by 0.076 eV on average (2.1% of their mean size), and by at most 0.22. VASP, on the same structures and where it found the same total moments, changed 26 cases' energies by 0.035 eV on average (1.3% of their mean size), and by at most 0.18. A finer k-mesh changed 24 cases' energies by 0.007 eV on average (0.2% of their mean size), and by at most 0.08.", "With two or more ligands on the atom, one search alone can miss a far lower form. ", "Molecules and crystals passed our check of the changes between like cases, against measured or tabulated enthalpies, which include the vibrations that these energies lack. r²SCAN+rVV10's mean errors, with their shares of the enthalpies' mean size, were 0.17 eV (5%) for 19 sublimations of halides, 0.10 eV (9%) for 13 gaseous dimers and adducts, 0.31 eV (33%) for 9 gas reactions that each exchange two to four F for Cl (half of it from InF₃ alone) and 0.33 eV (35%) for 4 reactions that form gaseous acetylacetonates. In the first two groups its values mostly lie above the enthalpies. On r²SCAN+rVV10's structures the four shares were 4, 8, 50 and 52% in HSE06-D3(BJ); 11, 10, 39 and 46% in rev-vdW-DF2; 43, 42, 41 and 53% in RPBE; 4, 5, 35 and 24% in ωB97M-V.", "Energies are electronic ones, extrapolated to no smearing, with no zero-point, thermal or entropy terms and no spin–orbit coupling. They hold for this slab and coverage, and the slab's size wasn't varied for this case.", "These are differences between minima. No barrier was calculated, nor any decomposition of the ligands, and each gas is the one written molecule, though some would condense or form larger ones."], "values": [{"quantity": "energy to take up the last ligand from its acid", "definition": "[the starting surface] + HCOOH → [the surface with 1 HCOO on its Zn atom and 1 F fewer] + HF", "eV": {"r²SCAN+rVV10": -0.61, "HSE06-D3(BJ)": -0.63, "rev-vdW-DF2": -0.58, "RPBE": -0.26, "ωB97M-V": -0.61}, "agreement": "The 4 methods with dispersion agree on the sign, and span 0.05 eV, or 8% of r²SCAN+rVV10's value. RPBE, without dispersion, has the same sign as r²SCAN+rVV10."}, {"quantity": "energy for the atom to leave with its ligands", "definition": "[the surface with 1 HCOO on its Zn atom and 1 F fewer] → [the surface without its Zn atom and 2 F] + ZnF(HCOO)", "eV": {"r²SCAN+rVV10": 2.99, "HSE06-D3(BJ)": 2.6, "rev-vdW-DF2": 2.27, "RPBE": 0.97, "ωB97M-V": 2.83}, "agreement": "The 4 methods with dispersion agree on the sign, and span 0.72 eV, or 24% of r²SCAN+rVV10's value. RPBE, without dispersion, has the same sign as r²SCAN+rVV10."}, {"quantity": "energy for the atom to leave as its plain halide", "definition": "[the starting surface] → [the surface without its Zn atom and 2 F] + ZnF₂", "eV": {"r²SCAN+rVV10": 2.56, "HSE06-D3(BJ)": 2.16, "rev-vdW-DF2": 1.79, "RPBE": 0.72, "ωB97M-V": 2.41}, "agreement": "The 4 methods with dispersion agree on the sign, and span 0.77 eV, or 30% of r²SCAN+rVV10's value. RPBE, without dispersion, has the same sign as r²SCAN+rVV10."}, {"quantity": "energy of the whole removal from this site", "definition": "[the starting surface] + HCOOH → [the surface without its Zn atom and 2 F] + ZnF(HCOO) + HF", "eV": {"r²SCAN+rVV10": 2.39, "HSE06-D3(BJ)": 1.98, "rev-vdW-DF2": 1.69, "RPBE": 0.71, "ωB97M-V": 2.22}, "agreement": "The 4 methods with dispersion agree on the sign, and span 0.70 eV, or 29% of r²SCAN+rVV10's value. RPBE, without dispersion, has the same sign as r²SCAN+rVV10."}, {"quantity": "energy of the whole removal from the bulk crystal", "definition": "[one Zn atom's share of the bulk crystal] + HCOOH → ZnF(HCOO) + HF", "eV": {"r²SCAN+rVV10": 2.68, "HSE06-D3(BJ)": 2.4, "rev-vdW-DF2": 2.08, "RPBE": 1.25, "ωB97M-V": 2.54}, "agreement": "The 4 methods with dispersion agree on the sign, and span 0.60 eV, or 22% of r²SCAN+rVV10's value. RPBE, without dispersion, has the same sign as r²SCAN+rVV10."}], "states": {"about": "All of these are r²SCAN+rVV10's, unless a key names another method. An atom's number is its place in the cell, and a bonded neighbour is any atom within about 1.3 times the sum of the covalent radii. A slab's gap and edges are those of the whole thin slab at its k-points, surface states and underside included, so they aren't the material's own. Where a molecule has no bound empty level, its LUMO is a state of its box. The dipole is the whole cell's, and is positive where its positive end is on top. Numbers differ from state to state. Positions are those of the reacting atom, its ligands and their bonded neighbours, or of the atoms around a vacancy, with the vacuum along +z.", "each": [{"state": "the starting surface", "formula": "Zn₄₉F₉₈", "bonded_neighbours_Å": {"Zn145": "F146 1.90, F147 1.90, F131 2.05, F130 2.05, F100 2.15"}, "bonds_that_tie_it_to_the_surface_Å": {"Zn145": [1.9, 1.9, 2.05, 2.05, 2.15]}, "bader_charges_e": {"Zn145": 1.5}, "gap_eV": {"r²SCAN+rVV10": 3.8, "HSE06-D3(BJ)": 5.57}, "band_edges_from_the_vacuum_eV": {"r²SCAN+rVV10": {"highest_filled": -8.2, "lowest_empty": -4.39}, "HSE06-D3(BJ)": {"highest_filled": -9.48, "lowest_empty": -3.92}}, "dipole_e_Å": 0.12, "positions_Å": "F100 11.35 7.80 13.61; F130 13.14 6.45 15.10; F131 13.14 9.15 15.11; Zn145 11.72 7.80 15.73; F146 10.47 6.38 15.80; F147 10.47 9.23 15.80"}, {"state": "the surface with 1 HCOO on its Zn atom and 1 F fewer", "formula": "Zn₄₉CHO₂F₉₇", "other_starts_relaxed_by_dft_lie_higher_by_eV": [0.19], "bonded_neighbours_Å": {"Zn144": "F146 1.86, F145 1.95, F130 2.12, O149 1.95"}, "bonds_that_tie_it_to_the_surface_Å": {"Zn144": [1.86, 1.95, 2.12]}, "ligands'_bonds_to_metal_atoms_Å": ["HCOO: O147–Zn22 2.06, O147–Zn24 2.14, O149–Zn144 1.95"], "rise_from_its_starting_place_Å": 0.37, "bader_charges_e": {"Zn144": 1.46, "O147": -1.28, "O149": -1.21, "sum over the ligands": -0.66}, "gap_eV": {"r²SCAN+rVV10": 3.83, "HSE06-D3(BJ)": 5.6}, "band_edges_from_the_vacuum_eV": {"r²SCAN+rVV10": {"highest_filled": -8.09, "lowest_empty": -4.26}, "HSE06-D3(BJ)": {"highest_filled": -9.39, "lowest_empty": -3.79}}, "dipole_e_Å": 0.22, "positions_Å": "Zn22 13.30 4.59 13.90; Zn24 13.34 7.80 13.72; F130 13.07 9.23 15.14; Zn144 11.54 8.11 16.09; F145 10.41 6.54 15.82; F146 10.29 9.45 15.83; O147 13.26 6.22 15.17; C148 13.32 6.22 16.44; O149 12.83 7.11 17.16; H150 13.84 5.38 16.92"}, {"state": "HCOOH", "formula": "CH₂O₂", "bonded_neighbours_Å": {"H1": "O2 0.97"}, "bader_charges_e": {"H1": 0.59, "O4": -1.21}}, {"state": "HF", "formula": "HF", "bonded_neighbours_Å": {"H1": "F2 0.92"}, "bader_charges_e": {"H1": 0.72, "F2": -0.72}}, {"state": "the surface without its Zn atom and 2 F", "formula": "Zn₄₈F₉₆", "bonded_neighbours_Å": {"F100": "Zn43 2.00, Zn44 2.00, Zn24 2.08", "F130": "Zn24 1.93, Zn22 1.93", "F131": "Zn24 1.93, Zn26 1.93", "Zn43": "F87 1.96, F100 2.00, F97 2.00, F120 2.00, F123 2.00", "Zn44": "F91 1.96, F103 2.00, F100 2.00, F123 2.00, F126 2.00"}, "gap_eV": {"r²SCAN+rVV10": 3.8, "HSE06-D3(BJ)": 5.56}, "dipole_e_Å": -0.01, "positions_Å": "Zn43 9.97 6.24 13.81; Zn44 9.97 9.36 13.81; F100 11.21 7.80 13.89; F130 13.21 6.24 15.13; F131 13.22 9.36 15.13"}, {"state": "ZnF(HCOO)", "formula": "ZnCHO₂F", "bonded_neighbours_Å": {"Zn1": "F2 1.74, O3 2.01, O5 2.01, C4 2.31"}, "bader_charges_e": {"Zn1": 1.34, "F2": -0.7, "O3": -1.21, "O5": -1.21}, "homo_lumo_gap_eV": {"r²SCAN+rVV10": 5.83, "HSE06-D3(BJ)": 7.09}, "positions_Å": "Zn1 8.24 9.16 8.47; F2 8.49 10.56 9.47; O3 7.13 8.29 7.04; C4 7.91 7.30 7.14; O5 8.86 7.32 7.97; H6 7.75 6.42 6.51"}, {"state": "ZnF₂", "formula": "ZnF₂", "bonded_neighbours_Å": {"Zn1": "F3 1.71, F2 1.71"}, "bader_charges_e": {"Zn1": 1.36, "F3": -0.68}}]}, "run_times": ["r²SCAN+rVV10 relaxation in our DFT code, with the learned potential PET-MAD choosing the steps, 5 runs (144 to 150 atoms): 62 to 146 s each on 16 vCPUs (AMD EPYC, Intel Xeon).", "r²SCAN+rVV10 single point in our DFT code, with a search for lower electronic states, 5 runs (144 to 150 atoms): 62 to 249 s each on 16 vCPUs (AMD EPYC, Intel Xeon, Intel Xeon 6975P-C).", "search for low forms with the learned potential PET-MAD and D3(BJ), 6 runs (144 to 150 atoms): 1,535 to 5,389 s each on 16 vCPUs (AMD EPYC, Intel Xeon).", "rev-vdW-DF2 single point in our DFT code, with a search for lower electronic states, 4 runs (144 to 150 atoms): 82 to 203 s each on 16 vCPUs (Intel Xeon, Intel Xeon 6975P-C).", "RPBE single point in our DFT code, with a search for lower electronic states, 4 runs (144 to 150 atoms): 43 to 118 s each on 16 vCPUs (AMD EPYC, Intel Xeon, Intel Xeon 6975P-C).", "HSE06-D3(BJ) single point in our DFT code, with a search for lower electronic states, 3 runs (144 to 147 atoms): 328 to 779 s each on 16 vCPUs (AMD EPYC, Intel Xeon).", "ωB97M-V single point in our DFT code, with a search for lower electronic states, 3 runs (144 to 147 atoms): 1,286 to 1,938 s each on 16 vCPUs (AMD EPYC, Intel Xeon).", "HSE06-D3(BJ) single point in our DFT code, with a search for lower electronic states (150 atoms): 29 s on one H100.", "ωB97M-V single point in our DFT code, with a search for lower electronic states (150 atoms): 49 s on one H100.", "search for a molecule's low forms with the learned potential OrbMol-v2, 4 runs (2 to 6 atoms): 10 to 16 s each on 8 vCPUs (AMD EPYC, Intel Xeon).", "r²SCAN+rVV10 relaxation of a molecule in our DFT code, with the learned potential OrbMol-v2 choosing the steps, 4 runs (2 to 6 atoms): 12 to 19 s each on 16 vCPUs (AMD EPYC).", "r²SCAN+rVV10 single point of a molecule in our DFT code, with a search for lower electronic states, 4 runs (2 to 6 atoms): 30 to 40 s each on 8 vCPUs (AMD EPYC).", "rev-vdW-DF2 single point of a molecule in our DFT code, with a search for lower electronic states, 4 runs (2 to 6 atoms): 16 to 41 s each on 8 vCPUs (AMD EPYC, Intel Xeon).", "RPBE single point of a molecule in our DFT code, with a search for lower electronic states, 4 runs (2 to 6 atoms): 9 to 14 s each on 8 vCPUs (AMD EPYC).", "HSE06-D3(BJ) single point of a molecule in our DFT code, with a search for lower electronic states, 3 runs (2 to 5 atoms): 19 to 28 s each on 8 vCPUs (AMD EPYC).", "ωB97M-V single point of a molecule in our DFT code, with a search for lower electronic states, 3 runs (2 to 5 atoms): 60 to 72 s each on 8 vCPUs (AMD EPYC).", "HSE06-D3(BJ) single point of a molecule in our DFT code, with a search for lower electronic states (6 atoms): 10 s on one H100.", "ωB97M-V single point of a molecule in our DFT code, with a search for lower electronic states (6 atoms): 22 s on one H200.", "r²SCAN+rVV10 single point of the bulk crystal in our DFT code, with a search for lower electronic states (6 atoms): 3 s on 16 vCPUs (AMD EPYC).", "rev-vdW-DF2 single point of the bulk crystal in our DFT code, with a search for lower electronic states (6 atoms): 4 s on 16 vCPUs (AMD EPYC).", "RPBE single point of the bulk crystal in our DFT code, with a search for lower electronic states (6 atoms): 3 s on 16 vCPUs (AMD EPYC).", "HSE06-D3(BJ) single point of the bulk crystal in our DFT code, with a search for lower electronic states (6 atoms): 47 s on 16 vCPUs (AMD EPYC).", "ωB97M-V single point of the bulk crystal in our DFT code, with a search for lower electronic states (6 atoms): 15 s on one H200."]}